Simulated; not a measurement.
{"formula": "CsF5", "space_group": "P6_3/mmc", "property": "orbital make-up of the electronic states", "method": {"name": "r²SCAN, with Löwdin's projections of the states", "program": "our DFT code", "known_error": "In our tests on 61 crystals, our DFT code and VASP agreed within 0.05 eV on a centre and 1 point on a share nine times in ten, but another choice of orbitals often changes a share by 10 to 60% of itself, and typically moves a centre by 0.1 eV, or by 0.3 for an early metal's d and 0.7 for a metal's p."}, "notes": ["Our DFT code projects the states on free atoms' orbitals, made orthogonal by Löwdin's method, and our own script averages over energy, so counts and shares are approximate.", "A shell's centre is the mean energy of the middle 80% of its filled states, over all its element's atoms, and its marks are the means around their 10% and 90% points. Its count includes its share of the bonds, so a formally empty shell has one too.", "What a shell has below the lowest energy that is counted, as in the 2s bands of N, O and F, is left out, so its count can be short.", "Energies are from the valence-band top, and states are counted down to −12 eV, or −17 for Cs 5p. A shell may have gaps between its marks, so its centre is a mean and needn't be a level. Weight in a distant band can pull a mark far out, and the centre too.", "The shares of the highest filled and the lowest empty state are means over any states that are degenerate with them. Those within 0.3 eV can differ, since a flatter band nearby can outweigh that state.", "The rest of the states lies in shells that aren't named, such as most elements' outer s, or in no orbital, as between the atoms. Most metals' empty p shells aren't projected on, so their neighbours' counts and shares take in part of that weight.", "The empty d shell of Cs isn't projected on, so the other atoms' shares take in part of that weight.", "These states are calculated without spin–orbit coupling, which would split Cs 5p.", "The remaining notes are on the crystal's structure and ground state.", "DFT overbinds the F₃⁻ ion. In our test of the free ion, F⁻ and F₂ bind by 1.03 eV in CCSD(T), but by 1.76 in r²SCAN and 1.24 in HSE06. So a crystal that holds it can seem more stable than it is, by about that difference for each ion. In our tests on three salts of Br₃⁻ and I₃⁻, which are measured from the solid halogens, r²SCAN and HSE06 differed by under 0.1 eV, against 0.6 to 0.7 for those of F₃⁻.", "The gap of a halide in r²SCAN is typically 25 to 35% too narrow, by our tests."], "values": {"filled_shells": {"Cs 5p": {"electrons_per_atom": 6.0, "centre_eV": -4.57, "lower_mark_eV": -5.4, "upper_mark_eV": -3.6}, "F 2p": {"electrons_per_atom": 5.1, "centre_eV": -2.87, "lower_mark_eV": -7.2, "upper_mark_eV": -0.2}}, "shares_within_0.3_eV_of_the_valence_band_top_percent": {"F 2p": 99, "the rest": 1}, "shares_within_0.3_eV_of_the_conduction_band_bottom_percent": {"F 2p": 94, "the rest": 6}, "shares_of_the_highest_filled_state_percent": {"F 2p": 100}, "shares_of_the_lowest_empty_state_percent": {"F 2p": 94, "the rest": 6}}, "structure": {"cell": {"a": 5.454, "c": 9.145}, "sites": [["Cs", "2c", "1/3", "2/3", 0.25], ["F", "2d", "1/3", "2/3", 0.75], ["F", "4e", 0, 0, 0.1733], ["F", "4f", "1/3", "2/3", 0.5629]], "relaxed_in": "r²SCAN", "starting_structure": "a calculated one from the Alexandria database"}, "ground_state": {"method": "r²SCAN", "program": "our DFT code", "energy_above_hull_meV_per_atom": 59, "magnetic_order": "none"}, "notes_on_the_results": {"notes": ["The highest energy at which Cs 5p holds most of the states is −3.88 eV, and the next band begins 0.80 eV above that.", "The remaining notes are on the crystal's structure and ground state.", "The crystal's relaxation began in space group P2_1/m with 12 atoms in the primitive cell, and ended within 0.03 Å of the higher symmetry of space group P6_3/mmc."]}, "run_times": {"this_property": ["Our DFT code, r²SCAN single point with density of states (12 atoms, 108 k-points, 864-point k-mesh for the density of states): 32 s on 16 vCPUs (Intel Xeon)."]}}